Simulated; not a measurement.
{"step": "cyclo[C(CHCH2)CHCHCHCH]* → cyclo[C(CHCH)CHCHCHCH]* + H*", "face": "RuAl(100)", "about": "Part of a network of reactions for the thermal atomic layer deposition of RuAl on itself. The slab was cut from the crystal at rev-vdW-DF2's lattice (a = 2.993 Å), and is 8.8 Å thick, with its lowest 57% of atoms held and Al outermost. In rev-vdW-DF2 it had the lowest surface energy of 8 endings of 5 low-index faces that aren't polar, each in its smallest cell, at chemical potentials midway between those of the film's equilibria with its two neighbouring solids. In rev-vdW-DF2's tests of this slab with Cl, CO and an adatom, a finer k-mesh than the energies' moved an energy of adsorption by up to 0.02 eV (0.9%), a wider cell (where the site was the same) by 0.02 eV (0.9%), and more held layers by 0.02 eV (1.2%), where the percentages are of those energies' mean size.", "method": "Plane-wave PAW DFT in our DFT code. rev-vdW-DF2 made the structures and vibrations, from starts that learned potentials proposed, and r²SCAN+rVV10, optB88-vdW and RPBE are single points on those structures. optB88-vdW is close kin to rev-vdW-DF2, so their agreement shows little, and RPBE has no dispersion, so it binds large fragments too weakly. A star marks what is adsorbed. Each fragment is alone in its cell on a clean face, where a film that grows is crowded and rough. Energies are electronic, with no zero-point energy unless they say so. The slab is Al48Ru36, with its lowest 48 atoms held, in a cell of 1.07 nm² by 25 Å, with a dipole correction. Its k-mesh is 2×2 shifted for structures and 3×3 for energies, which are extrapolated from a Gaussian smearing of 0.2 eV. Each energy had a search for lower electronic states. rev-vdW-DF2's also tested for a magnet, and the other methods have spin only where it found one. Wavenumbers are with the slab held still, so by the reduced mass the stretch of a bond to one of its atoms is too low, by up to about half where that atom is much the lighter. Reactants and products are each at their lowest found, and apart, from runs that aren't among those timed here. Atoms count as bonded within 1.22 times the sum of their covalent radii plus 0.1 Å, and hollows of different stacking aren't told apart.", "search": "The learned potential PET-MAD began 18 scans and 40 guesses with the bonds half made, and refined the lowest, which it also tried at 24 other places. Another learned potential climbed from 32 copies of the lowest tops. DFT tried 3 of the lowest paths, and a lower one may exist. Moves between sites and conformers are taken to be faster than the step. One calculator jumped between all these structures, which is the likely cause of any warning on its trajectory's energy.", "known_errors": ["Against 15 barriers of small molecules on Ru, Rh, Ir and NiAl, derived from measurements (three are those of functionals that match molecular beams, one of them RPBE), the mean absolute error was 0.41 eV (46% of the mean size) in rev-vdW-DF2, 0.50 (55%) in r²SCAN+rVV10, 0.35 (39%) in optB88-vdW and 0.16 (18%) in RPBE. On average rev-vdW-DF2 put the 7 from the gas 0.56 eV (77%) too low, the 5 splittings on the surface 0.29 eV (31%) too low and the 3 recombinations 0.28 eV (22%) too high. In rev-vdW-DF2, 29 differences between them of over 0.2 eV (0.87 on average) were 58% off, and 86% had the right sign. So rev-vdW-DF2 missed our pass mark (0.2 eV and 25%, with differences under 50% off and 85% right in sign). RPBE met it. Trends between faces are barely tested. No measured case had a halogen, a precursor or a large ligand, or was on Mo or a silicide.", "A random 162 steps were searched again on PET-MAD alone, about three times as hard and from another seed. In rev-vdW-DF2 its top was over 0.1 eV lower (about 14% of a typical barrier) in 24, and that much higher in 11. Only 10 of the lower ones were converged saddles that lead to the products, and those were at most 0.5 eV lower.", "As a test of the program alone, VASP made r²SCAN+rVV10 single points on the same structures for 1099 steps of smaller fragments without spin. Its barriers differed from our DFT code's by a mean 0.004 eV (0.6% of their mean size), and by at most 0.03."], "outcome": "The top is a saddle that was converged on DFT's forces, with a negative curvature along its mode. DFT relaxations from its two sides gave the structures before and after it. Those could stop at 0.05 eV/Å, so either may be a shelf and no true minimum.", "top_above_the_reactants_eV": {"rev-vdW-DF2": 1.33, "r²SCAN+rVV10": 1.25, "optB88-vdW": 1.42, "RPBE": 1.48, "range": "0.23 eV, 17% of their mean size (0.17 eV without RPBE)"}, "reaction_energy_eV": {"rev-vdW-DF2": 0.7, "r²SCAN+rVV10": 0.77, "optB88-vdW": 0.63, "RPBE": 0.6, "range": "0.17 eV, 25% of their mean size (0.14 eV without RPBE)", "signs": "agree"}, "rates": {"about": "By transition-state theory, at kT/h over the highest in free energy of the top and the two sides, with no tunnelling, diffusion or count of equivalent paths. Where two fragments meet, a constant is per site, and is to be multiplied by both coverages. The adsorbate's atoms vibrate harmonically on a rigid slab, with imaginary modes and those under 50 cm⁻¹ raised to that, which understates the entropy of what is loosely bound.", "°C": [200, 300, 400], "forward": {"rev-vdW-DF2_zero_point_change_to_the_top_eV": -0.17, "rev-vdW-DF2_prefactor_over_the_top_at_300_°C_per_s": "1.3e+13", "log10_rate_constant_per_s": {"rev-vdW-DF2": [0.7, 2.9, 4.5], "r²SCAN+rVV10": [1.6, 3.7, 5.1], "optB88-vdW": [-0.3, 2.1, 3.8], "RPBE": [-0.9, 1.6, 3.4], "range": [2.5, 2.1, 1.7], "range_without_RPBE": [1.9, 1.6, 1.3]}}, "backward": {"rev-vdW-DF2_zero_point_change_to_the_top_eV": -0.07, "rev-vdW-DF2_prefactor_over_the_top_at_300_°C_per_s": "2.8e+12", "log10_rate_constant_per_s": {"rev-vdW-DF2": [6.4, 7.5, 8.3], "r²SCAN+rVV10": [8.1, 8.9, 9.4], "optB88-vdW": [4.8, 6.1, 7.1], "RPBE": [3.9, 5.4, 6.5], "range": [4.2, 3.5, 2.9], "range_without_RPBE": [3.3, 2.8, 2.3]}}}, "in_rev-vdW-DF2": {"apart": {"cyclo[C(CHCH2)CHCHCHCH]*": "C to 1 Al (×5)", "cyclo[C(CHCH)CHCHCHCH]*": "C to 2 Al; C to 1 Al (×2)", "H*": "H to 1 Al"}, "along_the_path": {"before": {"eV_against_the_top_on_the_structures_mesh": -1.29, "parting_C1–H2_Å": 1.1, "bonded": "C to 1 Al (×5)"}, "top": {"eV_against_the_top_on_the_structures_mesh": 0.0, "parting_C1–H2_Å": 1.59, "bonded": "C to 1 Al (×3); H to 1 Ru"}, "after": {"eV_against_the_top_on_the_structures_mesh": -0.1, "parting_C1–H2_Å": 2.05, "bonded": "C to 1 Al (×3); H to 1 Al and 1 Ru"}}, "at_the_top": {"bonds_to_the_slab_Å": {"C1–Al(s)": [2.04], "H2–Ru(s)": [1.75], "C4–Al(s)": [2.2], "C7–Al(s)": [2.19]}, "own_bonds_Å": {"C1–C4": 1.44, "C4–C6": 1.44, "C6–C7": 1.46, "C7–C9": 1.47, "C9–C11": 1.4, "C6–C13": 1.42, "C11–C13": 1.42}, "bader_charge_e": -2.14, "bader_charges_e": {"C1": -0.64, "C4": -0.38, "C6": -0.04, "C7": -0.45, "C9": -0.24, "C11": -0.09, "C13": -0.16}, "work_function_eV": {"clean": 3.36, "with_it": 3.69}, "d_band_centre_of_the_bonded_atoms_when_clean_eV": -1.24, "largest_move_of_a_slab_atom_Å": 0.25, "wavenumbers_cm-1": "542i 72 120 136 172 228 301 323 360 441 545 567 624 647 679 690 720 727 744 816 829 854 899 971 1029 1065 1071 1135 1173 1176 1287 1297 1327 1381 1403 1436 2843 3004 3007 3085 3103 3119", "structure_Å": "C1 0.00 0.00 1.78; H2 -0.21 -0.92 0.51; H3 -0.79 -0.62 2.26; C4 1.35 -0.36 2.15; H5 2.06 0.44 2.37; C6 1.76 -1.72 2.43; C7 0.91 -2.90 2.23; H8 -0.11 -2.91 2.63; C9 1.79 -4.05 2.45; H10 1.45 -5.07 2.62; C11 3.08 -3.58 2.71; H12 3.95 -4.21 2.93; C13 3.09 -2.16 2.66; H14 3.94 -1.52 2.88; Al(s) -0.55 1.21 0.23; Ru(s) -0.20 -0.91 -1.23; Al(s) 1.94 -0.48 0.04; Al(s) 0.32 -3.02 0.13"}}, "run_times": ["a search for a fragment's poses with the learned potential PET-MAD (98 atoms): 766 s on 16 vCPUs (Intel Xeon).", "a search for a step's saddles with the learned potential PET-MAD (98 atoms): 1,616 s on 16 vCPUs (AMD EPYC).", "rev-vdW-DF2 search for a saddle and its ends in our DFT code, with the learned potential PET-MAD choosing the steps, 2 runs (98 atoms): 471 to 491 s each on 16 vCPUs (AMD EPYC).", "rev-vdW-DF2 relaxation of a slab in our DFT code (84 atoms): 28 s on 16 vCPUs (AMD EPYC).", "rev-vdW-DF2 single point on a slab in our DFT code, with a search for lower electronic states, 3 runs (84 to 98 atoms): 19 to 293 s each on 16 vCPUs (AMD EPYC).", "r²SCAN+rVV10 single point on a slab in our DFT code, with a search for lower electronic states, 2 runs (84 to 98 atoms): 89 to 144 s each on 16 vCPUs (AMD EPYC).", "optB88-vdW single point on a slab in our DFT code, with a search for lower electronic states, 2 runs (84 to 98 atoms): 36 to 42 s each on 16 vCPUs (AMD EPYC).", "RPBE single point on a slab in our DFT code, with a search for lower electronic states, 2 runs (84 to 98 atoms): 21 to 54 s each on 16 vCPUs (AMD EPYC, Intel Xeon).", "searches for saddles and their ends with a learned potential, and not DFT (98 atoms): 49 s on one shared H100.", "rev-vdW-DF2 force constants of an adsorbate by finite differences in our DFT code, 3 runs (98 atoms): 273 to 604 s each on 16 vCPUs (AMD EPYC)."]}